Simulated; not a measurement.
{"formula": "Y2Ti2O7", "space_group": "C2/m", "property": "refractive index and optical absorption", "method": {"name": "r²SCAN by independent particles, moved to HSE06's gap, without excitons, local fields, phonons or spin–orbit coupling", "program": "dft", "known_error": "In our tests on 54 crystals with direct gaps over 1.2 eV, it missed the refractive index measured below the gap by 3% on average, while Abbe numbers were about a quarter too high, and absorption near the edge was often only half the measured."}, "notes": ["The onsets share the error of HSE06's gap. In our tests on 35 oxides of early transition metals to which it gave over 4 eV, HSE06's gap was always wider than the measured one, mostly an edge of absorption, by 1.0 eV on average.", "Coordinates of k are in the reciprocal axes of the conventional cell.", "The remaining notes are on the crystal's structure and ground state.", "In a wide-gap oxide of Ti, V, Nb, Ta, Mo or W, the gap in r²SCAN is typically 0 to 15% below the measured edge of absorption, by our tests."], "caution": "The crystal's structure or ground state is in some doubt; see the notes after the results.", "values": {"refractive_index_at_long_wavelengths": 1.91, "electronic_permittivity": 3.65, "refractive_index_at_589_nm": 1.95, "refractive_index_at_589_nm_by_polarisation": {"nearly perpendicular to the ab plane": 1.93, "along b": 1.95, "at 4° from a": 1.96}, "birefringence_at_long_wavelengths": 0.024, "birefringence_at_589_nm": 0.028, "abbe_number": 34, "onset_of_direct_absorption_at_1_per_μm_eV": 5.74, "onset_above_band_gap_eV": 0.08, "onset_of_direct_absorption_at_10_per_μm_eV": 5.81, "direct_absorption_at_589_nm_per_μm": 0, "efficiency_of_an_ideal_solar_cell_0.5_μm_thick_by_direct_absorption_percent": 0.0}, "measured": ["Measured on Y2Ti2O7 (Fd-3m): refractive index 2.34 (quoted bulk value)."], "structure": {"cell": {"a": 6.768, "b": 9.361, "c": 5.218, "beta": 101.17}, "sites": [["Y", "4g", 0, 0.3098, 0], ["Ti", "4i", 0.2449, 0, 0.4027], ["O", "2c", 0, 0, 0.5], ["O", "4i", 0.4219, 0, 0.7226], ["O", "8j", 0.2337, 0.1626, 0.2082]], "relaxed_in": "r²SCAN", "starting_structure": "a calculated one from the Alexandria database"}, "ground_state": {"method": "r²SCAN", "program": "dft", "energy_above_hull_meV_per_atom": 43, "magnetic_order": "none"}, "notes_on_the_results": {"notes": ["Every transition is moved up by 1.26 eV, which makes the least direct gap 5.74 eV, as in HSE06. The band gap in HSE06 is 5.66 eV, and without phonons nothing is absorbed between the two.", "The transition across r²SCAN's least direct gap, at the zone-boundary point k = (0, 1, 0), is weak: its Kane energy 2|p|²/m is 0.67 eV, as a mean over polarisations. The first transition at that point whose mean Kane energy is 1 eV or more lies 0.76 eV higher. But absorption is strong just above that gap, so the transition across the least direct gap doesn't describe the edge.", "Some polarisation reaches 1 per μm at 5.74 eV, and at 5.82 eV all of them do, a spread of 0.09 eV. The first polarisation lies at 47° from a and the last along b, 90° apart.", "Up to 13 eV, the mean ε₂, smoothed, has peaks of 4.8 at 6.0 eV, 4.8 at 7.5 eV and 5.5 at 9.0 eV.", "The remaining notes are on the crystal's structure and ground state.", "The crystal lies 43 meV per atom above another structure of this formula, one built by analogy with a form of Nd₂Ti₂O₇, in space group P2_1.", "Another structure of this formula, a measured one (COD 4030878) in space group Fd-3m, lies 34 meV per atom below the crystal."]}, "run_times": {"this_property": ["HSE06 single point with band energies (11 atoms, 36 k-points, bands at 7 k-points): 12 s on 16 vCPUs (AMD EPYC).", "r²SCAN single point with independent-particle optics, 2 runs (11 atoms, 120 k-points): 14 s (1 k-point for the optics, 40 empty bands) and 2.5 min (55 empty bands) on 4 vCPUs (AMD EPYC).", "Together these used 14 vCPU-minutes."]}}